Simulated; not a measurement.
{"formula": "CsNaPtF6", "space_group": "P312", "property": "spin–orbit splittings at the band edges", "method": {"name": "r²SCAN with spin–orbit coupling", "program": "dft", "known_error": "In our tests on 11 semiconductors with no atom heavier than tellurium, r²SCAN's split-off energies were typically 5% under the measured ones (in Carrier and Wei, arXiv:cond-mat/0403409), while its gaps are usually too narrow, and its spin splittings have had only one test against measurement (Sakano et al., arXiv:1205.3005)."}, "notes": ["The bands, and so the gap, were made self-consistent with spin–orbit coupling, with no atom moved.", "Coordinates of k are in the reciprocal axes of the conventional cell.", "The remaining notes are on the crystal's structure and ground state.", "In our tests on compounds of Rh, Ir, Pd, Pt or Au with oxygen or a halogen, the gap in r²SCAN was typically 30 to 50% narrower than HSE06's, which may itself be too wide.", "With spin–orbit coupling a gap in r²SCAN is usually too narrow, so it needn't be nearer the real one than the gap without."], "values": {"r²SCAN_gap_without_the_coupling_eV": 3.39, "r²SCAN_gap_with_the_coupling_eV": 3.08, "valence_top_at": "near k = (0.67, −0.33, 0.33)", "conduction_bottom_at": "near k = (0.67, −0.33, 0.04)", "valence_split_off_energy_eV": 0.69, "valence_spin_splitting_meV": 17, "conduction_spin_splitting_meV": 18}, "structure": {"cell": {"a": 5.713, "c": 6.388}, "sites": [["Cs", "1a", 0, 0, 0], ["Na", "1d", "1/3", "2/3", 0.5], ["Pt", "1f", "2/3", "1/3", 0.5], ["F", "6l", 0.3915, 0.0474, 0.673]], "relaxed_in": "r²SCAN", "starting_structure": "a calculated one from the Alexandria database"}, "ground_state": {"method": "r²SCAN", "program": "dft", "energy_above_hull_meV_per_atom": 28, "magnetic_order": "none"}, "notes_on_the_results": {"notes": ["Without the coupling, the valence edge at M has three levels within 172 meV. With it, the second pair of levels there lies 640 meV lower than the first, and the third 763 meV lower. That fits one threefold level which the crystal field has split, with a split-off energy of 691 meV, though the levels' orbitals weren't examined. The coupling has the reverse of its sign in p orbitals, so papers often give this energy a minus sign.", "Without the coupling, the conduction edge isn't a threefold level that lies clear of the other bands, so it gets no split-off energy.", "Spins at the valence edge: the band's two branches lie 17 meV apart, with their spins along [0 0 1]. The edge is a valley away from the k-points at which time reversal makes them meet, so it has no linear coefficient.", "Spins at the conduction edge: the band's two branches lie 18 meV apart, with their spins along [0 0 1]. The edge is a valley away from the k-points at which time reversal makes them meet, so it has no linear coefficient. Of such points the band comes nearest to the edge at L, 45 meV higher, near which its branches part by 2αk, with α of 0.07 eV Å along [0 1 −1] and next to nothing across it."]}, "run_times": {"this_property": ["r²SCAN+SOC single point with band energies (9 atoms, 4×4×4 k-mesh, with a search for the band edges over many further k-points): 18 s on 16 vCPUs (Intel Xeon)."]}}